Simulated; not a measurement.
{"formula": "ScHf2Zr4", "space_group": "R-3m", "property": "orbital make-up of the electronic states", "method": {"name": "r²SCAN, with Löwdin's projections of the states", "program": "our DFT code", "known_error": "In our tests on 61 crystals, our DFT code and VASP agreed within 0.05 eV on a centre and 1 point on a share nine times in ten, but another choice of orbitals often changes a share by 10 to 60% of itself, and typically moves a centre by 0.1 eV, or by 0.3 for an early metal's d and 0.7 for a metal's p."}, "notes": ["Our DFT code projects the states on free atoms' orbitals, made orthogonal by Löwdin's method, and our own script averages over energy, so counts and shares are approximate.", "A shell's centre is the mean energy of the middle 80% of its filled states, over all its element's atoms, and its marks are the means around their 10% and 90% points. Its count includes its share of the bonds, so a formally empty shell has one too.", "Energies are from the Fermi level, and states are counted down to −17 eV. A shell may have gaps between its marks, so its centre is a mean and needn't be a level. Weight in a distant band can pull a mark far out, and the centre too.", "Densities of states are of both spins, and are converged to about 5%, except beside narrow peaks and in dips. Those at the Fermi level are averaged over about 0.1 eV, so beside a steep edge they take in its tail.", "The rest of the states lies in shells that aren't named, such as most elements' outer s, or in no orbital, as between the atoms. Most metals' empty p shells aren't projected on, so their neighbours' counts and shares take in part of that weight.", "The d shell of Sc is wide enough to take in part of the neighbours' states, so its weight in the filled states and at the Fermi level can be too high.", "These states are calculated without spin–orbit coupling, which would split Hf 5d."], "values": {"filled_shells": {"Sc 3d": {"electrons_per_atom": 1.8, "centre_eV": -0.97, "lower_mark_eV": -2.3, "upper_mark_eV": -0.1}, "Hf 5d": {"electrons_per_atom": 3.0, "centre_eV": -1.68, "lower_mark_eV": -3.1, "upper_mark_eV": -0.5}, "Zr 4d": {"electrons_per_atom": 3.1, "centre_eV": -1.48, "lower_mark_eV": -2.9, "upper_mark_eV": -0.4}}, "states_at_the_fermi_level_per_eV_per_atom": 0.89, "mean_states_per_eV_per_atom_in_ranges_from_the_fermi_level": {"−1.5 to 0 eV": 1.14, "−0.3 to 0 eV": 0.82, "0 to 0.3 eV": 1.09, "0 to 1.5 eV": 1.46}, "shares_at_the_fermi_level_percent": {"Zr 4d": 55, "Sc 3d": 18, "Hf 5d": 16, "the rest": 10}, "states_at_the_fermi_level_per_eV_per_atom_of_its_element": {"Sc 3d": 1.14, "Hf 5d": 0.51, "Zr 4d": 0.85}}, "structure": {"cell": {"a": 3.232, "c": 54.198}, "sites": [["Sc", "3a", 0, 0, 0], ["Hf", "6c", 0, 0, 0.0958], ["Zr", "6c", 0, 0, 0.1911], ["Zr", "6c", 0, 0, 0.2841]], "relaxed_in": "r²SCAN", "starting_structure": "a calculated one from the Alexandria database"}, "ground_state": {"method": "r²SCAN", "program": "our DFT code", "energy_above_hull_meV_per_atom": 49, "magnetic_order": "none"}, "notes_on_the_results": {"notes": ["Within 1.5 eV of the Fermi level the density of states, per eV and atom and averaged over about 0.1 eV, is highest (1.69) at +1.15 eV. Within 1.5 eV of the Fermi level it is lowest (0.74) at −1.25 eV."]}, "run_times": {"this_property": ["Our DFT code, r²SCAN single point with density of states (7 atoms, 13×13×13 k-mesh, 23×23×23 k-mesh for the density of states): 61 s on 16 vCPUs (AMD EPYC)."]}}